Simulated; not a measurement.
{"formula": "Sr2GeSe4", "space_group": "P2_1", "property": "band gap", "method": {"name": "HSE06, without phonons or spin–orbit coupling, but for the values that name the coupling", "program": "dft", "known_error": "In our tests on 150 semiconductors to which it gave 1 to 4 eV, HSE06 missed the measured gap by 0.3 eV on average, and was up to about 1 eV too narrow in ionic ones."}, "notes": ["In our tests on 16 gaps under 4 eV, HSE06 with the coupling was 0.2 eV narrower than measured on average, and it can be 1 eV narrower in an ionic crystal."], "values": {"band_gap_eV": 2.6, "gap_type": "direct", "valence_top_at": "Γ", "conduction_bottom_at": "Γ", "least_direct_gap_eV": 2.6, "band_gap_with_spin_orbit_eV": 2.53}, "measured": ["Measured on Sr2GeSe4 (Ama2): band gap 2.0 eV (optical)."], "structure": {"cell": {"a": 6.966, "b": 7.119, "c": 8.424, "beta": 107.99}, "sites": [["Sr", "2a", 0.2237, 0, 0.0549], ["Sr", "2a", 0.2555, 0.0113, 0.5646], ["Ge", "2a", 0.2275, 0.4688, 0.8034], ["Se", "2a", 0.0204, 0.7307, 0.2648], ["Se", "2a", 0.0243, 0.739, 0.7488], ["Se", "2a", 0.4112, 0.4251, 0.0855], ["Se", "2a", 0.4198, 0.4398, 0.6189]], "relaxed_in": "r²SCAN+rVV10", "starting_structure": "a calculated one from the Open Quantum Materials Database"}, "ground_state": {"method": "r²SCAN+rVV10", "program": "dft", "energy_above_hull_meV_per_atom": 7, "band_gap_eV": 2.07, "magnetic_order": "none"}, "notes_on_the_results": {"notes": ["The gap with spin–orbit coupling is HSE06's, less the 0.07 eV that the coupling takes from the gap in r²SCAN on this structure.", "The remaining notes are on the crystal's structure and ground state.", "The crystal lies 7 meV per atom above another structure of this formula, a measured one (COD 1536638) in space group Ama2."]}, "run_times": {"this_property": ["HSE06 single point with band energies (14 atoms, 24 k-points, bands at 3 k-points): 37 s on 16 vCPUs (AMD EPYC).", "r²SCAN single point, 2 runs (14 atoms): 15 s (24 k-points) and 41 s (96 k-points) on 4 vCPUs (AMD EPYC).", "r²SCAN single point with band energies (14 atoms, 24 k-points, bands at 84 k-points): 23 s on 16 vCPUs (AMD EPYC).", "r²SCAN single point with band energies (14 atoms, 24 k-points, bands at 23 k-points): 32 s on 4 vCPUs (AMD EPYC).", "r²SCAN+SOC single point with band energies (14 atoms, 24 k-points, with a search for the band edges over many further k-points): 2.0 min on 16 vCPUs (AMD EPYC).", "Together these used 54 vCPU-minutes.", "Of these, the runs added for a study of the band edges with spin–orbit coupling (methods run: r²SCAN, r²SCAN+SOC) used 44 vCPU-minutes.", "A calculation may also rest on runs that weren't added for it."]}}